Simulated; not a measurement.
{"step": "Al(hfac)(CH3)* → Al(CH3)* + hfac*", "abbreviations": {"hfac": "hexafluoroacetylacetonate, C5HO2F6"}, "face": "θ-CuAl₂(101)", "about": "Part of a network of reactions for the thermal atomic layer deposition of CuAl2 on itself. The slab was cut from the crystal at rev-vdW-DF2's lattice (a = 6.044, c = 4.870 Å), and is 6.3 Å thick, with its lowest 42% of atoms held and Al and Cu outermost. In rev-vdW-DF2 its surface energy is 20% above that of the lowest face that was tried, (001), at chemical potentials midway between those of the film's equilibria with its two neighbouring solids. In rev-vdW-DF2's tests of this slab with Cl, CO and an adatom, a finer k-mesh than the energies' moved an energy of adsorption by up to 0.03 eV (2.5%), a wider cell (where the site was the same) by 0.01 eV (1.1%), and more held layers by 0.11 eV (10.4%), where the percentages are of those energies' mean size. By rev-vdW-DF2's static energies this ending would take up more Al even at the film's Al-poor limit, so a lone fragment here binds to a face that would probably be partly covered. The film is taken to be this form of the crystal, though it may grow in another, or be amorphous.", "method": "Plane-wave PAW DFT in our DFT code. rev-vdW-DF2 made the structures and vibrations, from starts that learned potentials proposed, and r²SCAN+rVV10, optB88-vdW and RPBE are single points on those structures. optB88-vdW is close kin to rev-vdW-DF2, so their agreement shows little, and RPBE has no dispersion, so it binds large fragments too weakly. A star marks what is adsorbed. Each fragment is alone in its cell on a clean face, where a film that grows is crowded and rough. Energies are electronic, with no zero-point energy unless they say so. The slab is Al64Cu32, with its lowest 40 atoms held, in a cell of 1.88 nm² by 25 Å, with a dipole correction. Its k-mesh is 2×2 shifted for structures and 2×2 shifted for energies, which are extrapolated from a Gaussian smearing of 0.2 eV. Each energy had a search for lower electronic states. rev-vdW-DF2's also tested for a magnet, and the other methods have spin only where it found one. Wavenumbers are with the slab held still, so by the reduced mass the stretch of a bond to one of its atoms is too low, by up to about half where that atom is much the lighter. Reactants and products are each at their lowest found, and apart, from runs that aren't among those timed here. Atoms count as bonded within 1.22 times the sum of their covalent radii plus 0.1 Å, and hollows of different stacking aren't told apart.", "search": "The learned potential PET-MAD began 32 scans, and refined the lowest, which it also tried at 24 other places. Another learned potential climbed from 32 copies of the lowest tops. DFT tried 3 of the lowest paths, and a lower one may exist. Moves between sites and conformers are taken to be faster than the step. One calculator jumped between all these structures, which is the likely cause of any warning on its trajectory's energy.", "known_errors": ["Against 15 barriers of small molecules on Ru, Rh, Ir and NiAl, derived from measurements (three are those of functionals that match molecular beams, one of them RPBE), the mean absolute error was 0.41 eV (46% of the mean size) in rev-vdW-DF2, 0.50 (55%) in r²SCAN+rVV10, 0.35 (39%) in optB88-vdW and 0.16 (18%) in RPBE. On average rev-vdW-DF2 put the 7 from the gas 0.56 eV (77%) too low, the 5 splittings on the surface 0.29 eV (31%) too low and the 3 recombinations 0.28 eV (22%) too high. In rev-vdW-DF2, 29 differences between them of over 0.2 eV (0.87 on average) were 58% off, and 86% had the right sign. So rev-vdW-DF2 missed our pass mark (0.2 eV and 25%, with differences under 50% off and 85% right in sign). RPBE met it. Trends between faces are barely tested. No measured case had a halogen, a precursor or a large ligand, or was on Mo or a silicide.", "In all 26 whole reactions that were checked against tabulated enthalpies (of metal halides, carbonyls and RuO₄), all four methods put the way from the gaseous precursor to the film too far uphill, by a mean 1.6 to 1.9 eV a molecule (47% to 57% of the mean size). Their spread doesn't show this error, and how it's shared among the steps is unknown.", "A random 162 steps were searched again on PET-MAD alone, about three times as hard and from another seed. In rev-vdW-DF2 its top was over 0.1 eV lower (about 14% of a typical barrier) in 24, and that much higher in 11. Only 10 of the lower ones were converged saddles that lead to the products, and those were at most 0.5 eV lower.", "As a test of the program alone, VASP made r²SCAN+rVV10 single points on the same structures for 1099 steps of smaller fragments without spin. Its barriers differed from our DFT code's by a mean 0.004 eV (0.6% of their mean size), and by at most 0.03."], "outcome": "The top is a saddle that was converged on DFT's forces, with a negative curvature along its mode. DFT relaxations from its two sides gave the structures before and after it. Those could stop at 0.05 eV/Å, so either may be a shelf and no true minimum.", "top_above_the_reactants_eV": {"rev-vdW-DF2": 1.36, "r²SCAN+rVV10": 1.45, "optB88-vdW": 1.41, "RPBE": 1.26, "range": "0.19 eV, 14% of their mean size (0.09 eV without RPBE)"}, "reaction_energy_eV": {"rev-vdW-DF2": 0.96, "r²SCAN+rVV10": 0.87, "optB88-vdW": 1.09, "RPBE": 1.16, "range": "0.29 eV, 28% of their mean size (0.22 eV without RPBE)", "signs": "agree"}, "rates": {"about": "By transition-state theory, at kT/h over the highest in free energy of the top and the two sides, with no tunnelling, diffusion or count of equivalent paths. Where two fragments meet, a constant is per site, and is to be multiplied by both coverages. The adsorbate's atoms vibrate harmonically on a rigid slab, with imaginary modes and those under 50 cm⁻¹ raised to that, which understates the entropy of what is loosely bound.", "°C": [200, 300, 400], "forward": {"rev-vdW-DF2_zero_point_change_to_the_top_eV": -0.05, "rev-vdW-DF2_prefactor_over_the_top_at_300_°C_per_s": "2.5e+13", "log10_rate_constant_per_s": {"rev-vdW-DF2": [-0.7, 1.8, 3.6], "r²SCAN+rVV10": [-1.6, 1.1, 2.9], "optB88-vdW": [-1.1, 1.5, 3.3], "RPBE": [0.4, 2.7, 4.3], "range": [2.0, 1.6, 1.4], "range_without_RPBE": [0.9, 0.7, 0.7]}}, "backward": {"rev-vdW-DF2_zero_point_change_to_the_top_eV": 0.01, "rev-vdW-DF2_prefactor_over_the_top_at_300_°C_per_s": "8.3e+12", "log10_rate_constant_per_s": {"rev-vdW-DF2": [8.5, 9.3, 9.9], "r²SCAN+rVV10": [6.7, 7.8, 8.6], "optB88-vdW": [9.5, 10.1, 10.6], "RPBE": [11.7, 12.0, 12.1], "range": [5.0, 4.2, 3.5], "range_without_RPBE": [2.8, 2.3, 2.0]}}}, "in_rev-vdW-DF2": {"apart": {"Al(hfac)(CH3)*": "Al to 2 Al and 1 Cu; O to 1 Al (×2); C to 1 Al", "Al(CH3)*": "Al to 5 Al and 1 Cu", "hfac*": "O to 1 Al; C to 1 Cu; C to 1 Al; O to 2 Al; F to 1 Al"}, "along_the_path": {"before": {"eV_against_the_top_on_the_structures_mesh": -1.2, "parting_Al1–O6_Å": 1.88, "bonded": "Al to 2 Al and 1 Cu; O to 1 Al (×2); C to 1 Al"}, "top": {"eV_against_the_top_on_the_structures_mesh": 0.0, "parting_Al1–O6_Å": 3.24, "bonded": "Al to 2 Al and 1 Cu; O to 1 Al (×2); C to 1 Al"}, "after": {"eV_against_the_top_on_the_structures_mesh": -0.15, "parting_Al1–O6_Å": 5.19, "bonded": "Al to 5 Al and 1 Cu; O to 1 Al (×2); C to 1 Al"}}, "at_the_top": {"bonds_to_the_slab_Å": {"Al1–Cu(s)": [2.49], "Al1–Al(s)": [2.64, 2.84], "O6–Al(s)": [1.75], "C7–Al(s)": [2.19], "O11–Al(s)": [1.77]}, "own_bonds_Å": {"Al1–C2": 1.95, "O6–C7": 1.4, "C7–C8": 1.48, "C8–C10": 1.36, "C10–O11": 1.35, "C10–C12": 1.52, "C12–F13": 1.37, "C12–F14": 1.36, "C12–F15": 1.35, "C7–C16": 1.52, "C16–F17": 1.36, "C16–F18": 1.37, "C16–F19": 1.36}, "bader_charge_e": -1.8, "bader_charges_e": {"Al1": 1.25, "C2": -0.73, "O6": -1.32, "C7": 0.11, "C8": -0.04, "C10": 0.57, "O11": -1.35, "C12": 1.71, "F13": -0.65, "F14": -0.62, "F15": -0.64, "C16": 1.68, "F17": -0.65, "F18": -0.65, "F19": -0.62}, "work_function_eV": {"clean": 4.58, "with_it": 4.93}, "d_band_centre_of_the_bonded_atoms_when_clean_eV": -3.3, "largest_move_of_a_slab_atom_Å": 0.72, "wavenumbers_cm-1": "32 35 41 51 53 62 69 73 76 90 91 120 140 145 194 195 228 256 299 308 338 374 388 460 477 494 514 550 605 618 630 632 635 641 679 723 783 858 874 958 1021 1038 1062 1070 1103 1150 1163 1169 1231 1342 1384 1390 1586 2938 3023 3032 3084", "structure_Å": "Al1 0.00 0.00 1.33; C2 0.50 0.07 3.21; H3 0.77 1.09 3.51; H4 1.37 -0.59 3.37; H5 -0.33 -0.28 3.84; O6 0.15 -3.23 1.44; C7 0.84 -4.42 1.72; C8 2.22 -4.25 2.22; H9 2.61 -5.13 2.75; C10 3.08 -3.20 2.16; O11 2.88 -1.98 1.62; C12 4.38 -3.27 2.94; F13 5.43 -2.77 2.20; F14 4.32 -2.50 4.06; F15 4.72 -4.52 3.32; C16 0.03 -5.22 2.74; F17 0.54 -6.47 2.93; F18 -1.27 -5.37 2.35; F19 -0.02 -4.62 3.96; Al(s) 0.80 -0.68 -1.09; Cu(s) -1.74 -0.76 -0.29; Al(s) -1.78 1.74 -0.04; Al(s) -0.78 -2.95 -0.02; Al(s) 1.07 -5.48 -0.18; Al(s) 3.35 -1.43 0.01"}}, "notes": ["Whatever has over nine atoms other than H is in a wider cell than the rest. Each energy is taken against its own cell's clean slab."], "doubts": ["Some of these results are doubtful; see the notes after them."], "notes_on_the_results": {"doubts": ["hfac* moves an atom of the slab by 0.81 Å, so it doesn't simply lie on the face as that was cut.", "On a rigid slab the saddle has no imaginary mode, so its lowest one is left out of the rates."]}, "run_times": ["a search for a fragment's poses with the learned potential PET-MAD (115 atoms): 1,242 s on 16 vCPUs (AMD EPYC).", "a search for a step's saddles with the learned potential PET-MAD (115 atoms): 1,027 s on 16 vCPUs (AMD EPYC).", "rev-vdW-DF2 search for a saddle and its ends in our DFT code, with the learned potential PET-MAD choosing the steps, 2 runs (115 atoms): 1,123 to 1,155 s each on 16 vCPUs (AMD EPYC, Intel Xeon).", "rev-vdW-DF2 relaxation of a slab in our DFT code (96 atoms): 142 s on 16 vCPUs (Intel Xeon).", "rev-vdW-DF2 single point on a slab in our DFT code, with a search for lower electronic states, 3 runs (96 to 115 atoms): 40 to 502 s each on 16 vCPUs (Intel Xeon).", "r²SCAN+rVV10 single point on a slab in our DFT code, with a search for lower electronic states, 2 runs (96 to 115 atoms): 136 to 336 s each on 16 vCPUs (Intel Xeon).", "optB88-vdW single point on a slab in our DFT code, with a search for lower electronic states, 2 runs (96 to 115 atoms): 31 to 48 s each on 16 vCPUs (AMD EPYC).", "RPBE single point on a slab in our DFT code, with a search for lower electronic states, 2 runs (96 to 115 atoms): 27 to 46 s each on 16 vCPUs (AMD EPYC, Intel Xeon).", "searches for saddles and their ends with a learned potential, and not DFT (115 atoms): 28 s on one shared H100.", "rev-vdW-DF2 force constants of an adsorbate by finite differences in our DFT code, 4 runs (115 atoms): 718 to 2,835 s each on 16 vCPUs (AMD EPYC, Intel Xeon)."]}